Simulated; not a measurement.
{"formula": "RaPb(BO3)2", "space_group": "R-3", "property": "refractive index and optical absorption", "method": {"name": "r²SCAN by independent particles, moved to HSE06's gap, without excitons, local fields, phonons or spin–orbit coupling", "program": "dft", "known_error": "In our tests on 54 crystals with direct gaps over 1.2 eV, it missed the refractive index measured below the gap by 3% on average, while Abbe numbers were about a quarter too high, and absorption near the edge was often only half the measured."}, "notes": ["Local fields, which are strong in a molecule or a molecular ion, would lower the index most along its bonds, and can halve the birefringence. If p, d or f levels of Pb form a band edge, spin–orbit coupling mixes them, which can brighten a weak or forbidden transition, though not one that parity forbids, and can shrink the spread between polarisations.", "The onsets share the error of HSE06's gap. In our tests on 150 semiconductors to which it gave 1 to 4 eV, HSE06 missed the measured gap by 0.3 eV on average, and was up to about 1 eV too narrow in ionic ones.", "The remaining notes are on the crystal's structure and ground state.", "Nearly all the compounds of Ra from which the hull is built are copies of like elements' compounds, so a missing competing phase is likelier than usual.", "The gap in r²SCAN is typically 20 to 30% too narrow, by our tests."], "values": {"refractive_index_at_long_wavelengths": 1.84, "electronic_permittivity": 3.4, "refractive_index_at_589_nm": 1.89, "refractive_index_at_589_nm_by_polarisation": {"across c": 1.93, "along c": 1.81}, "birefringence_at_long_wavelengths": 0.109, "birefringence_at_589_nm": 0.129, "abbe_number": 23, "onset_of_direct_absorption_at_1_per_μm_eV": 3.87, "onset_above_band_gap_eV": 0.43, "onset_of_direct_absorption_at_10_per_μm_eV": 4.38, "direct_absorption_at_589_nm_per_μm": 0, "efficiency_of_an_ideal_solar_cell_0.5_μm_thick_by_direct_absorption_percent": 0.1}, "structure": {"cell": {"a": 5.152, "c": 18.582}, "sites": [["Ra", "3a", 0, 0, 0], ["Pb", "3b", 0, 0, 0.5], ["B", "6c", 0, 0, 0.2312], ["O", "18f", 0.044, 0.4297, 0.9022]], "relaxed_in": "r²SCAN", "starting_structure": "a guess, made by putting other elements into another crystal's structure, with its cell estimated from like compounds, by learned potentials and a fit to DFT's volumes"}, "ground_state": {"method": "r²SCAN", "program": "dft", "energy_above_hull_meV_per_atom": 0, "magnetic_order": "none"}, "notes_on_the_results": {"notes": ["Every transition is moved up by 1.08 eV, which makes the least direct gap 3.85 eV, as in HSE06. The band gap in HSE06 is 3.44 eV, and without phonons nothing is absorbed between the two.", "The transition across r²SCAN's least direct gap, at Γ, is weak: its Kane energy 2|p|²/m is 0.23 eV, as a mean over polarisations (0.00 across c and 0.69 along c). The first transition at that point whose mean Kane energy is 1 eV or more lies 0.43 eV higher.", "Some polarisation reaches 1 per μm at 3.85 eV, and at 4.07 eV all of them do, a spread of 0.21 eV. By axis, it is first reached at 4.07 eV across c and 3.85 eV along c.", "Up to 11 eV, the mean ε₂, smoothed by 0.1 eV, has peaks of 4.3 at 4.8 eV, 2.0 at 6.6 eV and 3.7 at 10.2 eV."]}, "run_times": {"this_property": ["HSE06 single point with band energies (10 atoms, 81 k-points, bands at 4 k-points): 34 s on 16 vCPUs (Intel Xeon).", "r²SCAN single point with independent-particle optics, 2 runs (10 atoms, 196 k-points): 10 s (1 k-point for the optics, 22 empty bands) and 4.0 min (36 empty bands, k·p interpolation between the k-points) on 4 vCPUs (Intel Xeon).", "Together these used 26 vCPU-minutes."]}}